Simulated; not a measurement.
{"formula": "Ti3Cr2Ga6", "space_group": "Pmmn", "property": "electric field gradients and quadrupole couplings", "method": {"name": "r²SCAN", "program": "dft", "known_error": "In our tests on 74 crystals, none a known magnet or with a U, 83 quadrupole couplings lay typically 10% from the measured ones, but small ones can be far off, and in four salts with nearly degenerate d orbitals Fe's Mössbauer splittings were mostly 1.6 to 3 times too large."}, "notes": ["The gradients are for atoms at rest. Vzz is the tensor's principal value of largest size. A coupling is the size of eQVzz/h, for the isotope's tabulated quadrupole moment Q (Stone, IAEA, INDC(NDS)-0833, 2021). A site's number counts its element's sites in the structure's order.", "The gradients are those of the magnetic state, whose order, uneven filling of the orbitals or slight distortion can give a site a gradient or an asymmetry that the structure's symmetry forbids. Where it makes a site's atoms differ, the largest is given. An NQR line leaves out the hyperfine field of that order, which would split it.", "The remaining notes are on the crystal's structure and ground state.", "r²SCAN puts the magnetic metals Cr, Fe and Co too low in energy beside many of their compounds, so one that has been made can seem unstable, most of all where that element is among its competing phases.", "r²SCAN can give a metal moments that are too large, or that the real one lacks, and can choose the wrong order."], "caution": "Some of these results are doubtful; see the notes after them.", "values": {"sites": {"Ti1": {"Vzz_1e21_V_per_m2": 1.31, "asymmetry": 0.02, "isotope": "49Ti", "quadrupole_coupling_size_MHz": 7.82, "highest_NQR_line_MHz": 1.67}, "Ti2": {"Vzz_1e21_V_per_m2": 2.33, "asymmetry": 0.3, "isotope": "49Ti", "quadrupole_coupling_size_MHz": 13.9, "highest_NQR_line_MHz": 2.96}, "Cr": {"Vzz_1e21_V_per_m2": 3.18, "asymmetry": 0.1, "isotope": "53Cr", "quadrupole_coupling_size_MHz": 11.5, "highest_NQR_line_MHz": 5.77}, "Ga1": {"Vzz_1e21_V_per_m2": 9.66, "asymmetry": 0.76, "Vzz_axis": "along a", "isotope": "69Ga", "quadrupole_coupling_size_MHz": 40.0, "highest_NQR_line_MHz": 21.8}, "Ga2": {"Vzz_1e21_V_per_m2": 9.65, "asymmetry": 0.74, "Vzz_axis": "along c", "isotope": "69Ga", "quadrupole_coupling_size_MHz": 39.9, "highest_NQR_line_MHz": 21.7}, "Ga3": {"Vzz_1e21_V_per_m2": 8.82, "asymmetry": 0.31, "Vzz_axis": "at 83° to its shortest bond (to Cr)", "isotope": "69Ga", "quadrupole_coupling_size_MHz": 36.5, "highest_NQR_line_MHz": 18.5}, "Ga4": {"Vzz_1e21_V_per_m2": -4.16, "asymmetry": 0.31, "Vzz_axis": "along b", "isotope": "69Ga", "quadrupole_coupling_size_MHz": 17.2, "highest_NQR_line_MHz": 8.74}}}, "structure": {"origin_choice": 2, "cell": {"a": 5.247, "b": 8.538, "c": 7.566}, "sites": [["Ti", "2a", 0.25, 0.25, 0.2223], ["Ti", "4e", 0.25, 0.526, 0.6427], ["Cr", "4c", 0, 0, 0], ["Ga", "2a", 0.25, 0.25, 0.8667], ["Ga", "2b", 0.25, 0.75, 0.9054], ["Ga", "4e", 0.25, 0.5502, 0.2825], ["Ga", "4f", 0.0079, 0.25, 0.5332]], "relaxed_in": "r²SCAN", "starting_structure": "a guess, made by putting other elements into a known structure and scaling its cell"}, "ground_state": {"method": "r²SCAN", "program": "dft", "energy_above_hull_meV_per_atom": 32, "magnetic_order": "antiferromagnetic"}, "notes_on_the_results": {"notes": ["By Löwdin's projections, Ga1's p orbital along the axis of Vzz holds 0.60 electrons, and the two across it 0.85 each on average; Ga2's p orbital along the axis of Vzz holds 0.68 electrons, and the two across it 0.91 each on average; Ga3's p orbital along the axis of Vzz holds 0.67 electrons, and the two across it 0.87 each on average. These counts move charge from anions to cations, so they compare only between sites with like neighbours, and to about 0.03 electron. In our tests such counts followed large changes of a gradient, but not always those of about 10%.", "At Ti1, Ti2 and Cr, a coarser mesh of k-points may change the gradient by up to a quarter, or by 0.04 × 10²¹ V/m² where it is small."]}, "run_times": {"this_property": ["r²SCAN single point with electric field gradients, 2 runs (22 atoms, spin-polarised): 3.2 min (280 k-points) and 4.7 min (540 k-points) on 16 vCPUs (Intel Xeon).", "r²SCAN single point (22 atoms, 280 k-points, spin-polarised): 2.4 min on 16 vCPUs (Intel Xeon).", "Together these used 2.7 vCPU-hours."]}}